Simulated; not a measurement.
{"formula": "Ti2Cr4Ga3C3", "space_group": "C2/c", "property": "Bader charges", "method": {"name": "r²SCAN, with Bader's analysis of the density", "program": "our DFT code", "known_error": "In our tests on over 100 crystals, our DFT code's and VASP's mean charges of an element differed by 0.01 e in the median, and by about 0.3 e at most, in perchlorates, where our DFT code's match a calculation with all the electrons."}, "notes": ["A Bader charge is not an oxidation state: in a salt it's usually smaller, and in an alloy it also counts how the atoms share the space.", "Our own script averages the atoms' charges, and gives any maximum of the density on a bond between two like atoms of a non-metal or metalloid to those atoms.", "Electrons between the atoms, as in an electride, count as an atom's unless the density has a maximum there.", "The remaining notes are on the crystal's structure and ground state.", "r²SCAN puts the magnetic metals Cr, Fe and Co too low in energy beside many of their compounds, so one that has been made can seem unstable, most of all where that element is among its competing phases.", "r²SCAN can give a metal moments that are too large, or that the real one lacks, and can choose the wrong order."], "values": {"mean_charges_e": {"Ti": 1.55, "Cr": 0.96, "Ga": -0.61, "C": -1.7}, "mean_basin_volumes_Å3": {"Ti": 9.4, "Cr": 9.8, "Ga": 18.0, "C": 10.6}}, "structure": {"cell": {"a": 8.88, "b": 5.127, "c": 13.006, "beta": 103.25}, "sites": [["Ti", "8f", 0.0493, 0.0821, 0.903], ["Cr", "8f", 0.1103, 0.4144, 0.0806], ["Cr", "8f", 0.2241, 0.4175, 0.4194], ["Ga", "4e", 0, 0.5297, 0.25], ["Ga", "8f", 0.1935, 0.1091, 0.2502], ["C", "4c", 0.25, 0.25, 0], ["C", "8f", 0.0837, 0.2513, 0.4999]], "relaxed_in": "r²SCAN", "starting_structure": "a calculated one from the Open Quantum Materials Database"}, "ground_state": {"method": "r²SCAN", "program": "our DFT code", "energy_above_hull_meV_per_atom": 6, "magnetic_order": "antiferromagnetic"}, "run_times": {"this_property": ["Our DFT code, r²SCAN single point with Bader charges (24 atoms, 300 k-points, spin-polarised): 3.4 min on 16 vCPUs (AMD EPYC)."]}}